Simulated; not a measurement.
{"formula": "PtP2S6", "space_group": "C2", "property": "dielectric response", "method": {"name": "r²SCAN perturbation theory for the field, and r²SCAN+rVV10 finite displacements for the vibrations, at 0 K", "program": "dft", "known_error": "In our tests against measurements, in r²SCAN, electronic permittivities over 5, in transition metals' compounds, were typically 16% too high (12 crystals), and static ones under 20 in those compounds were 13% off (10, mostly measured at room temperature)."}, "notes": ["In our tests on crystals that have gaps under 1.5 eV and no Pb or Bi, the electronic permittivity was up to 40% off.", "The indices and the reflectance, at normal incidence, hold well below the gap and above the vibrations, and the polarisability is by Clausius and Mossotti's relation. A single permittivity is a mean over directions, and the single index and the reflectance follow from the mean electronic permittivity. The principal indices are listed lowest first, and the birefringence is their spread.", "Tensors have x along a and y in the plane of a and b, and a Born tensor is that of the atom at its site's listed position, with a row for each direction of the field. An element's sites are numbered in the structure's order.", "The listed frequencies are harmonic, at Γ and transverse, with each degenerate set given once. Stability away from Γ wasn't calculated.", "The static permittivity is for a cell that keeps its shape, so it leaves out any part from a piezoelectric strain.", "The values leave out spin–orbit coupling.", "The remaining notes are on the crystal's structure and ground state.", "The gap in r²SCAN+rVV10 is typically 20 to 30% too narrow, by our tests."], "caution": "Some of these results are doubtful; see the notes after them.", "structure": {"cell": {"a": 5.784, "b": 10.016, "c": 6.705, "beta": 106.22}, "sites": [["Pt", "2a", 0, 0, 0], ["P", "4c", 0.0548, 0.6667, 0.1679], ["S", "4c", 0.2378, 0.8411, 0.2447], ["S", "4c", 0.2372, 0.1596, 0.2427], ["S", "4c", 0.2398, -0.0002, 0.7568]], "relaxed_in": "r²SCAN+rVV10", "starting_structure": "a calculated one from the Alexandria database"}, "values": {"static_permittivity": 9.45, "electronic_permittivity": 8.42, "ionic_permittivity": 1.02, "refractive_index": 2.9, "principal_refractive_indices": [2.285, 3.158, 3.173], "birefringence": 0.888, "reflectance_below_the_gap": 0.238, "electronic_polarisability_Å3_per_formula_unit": 31.7, "static_permittivity_tensor": [[11.4, 0, -0.08], [0, 11.6, 0], [-0.08, 0, 5.35]], "electronic_permittivity_tensor": [[9.97, 0, -0.11], [0, 10.1, 0], [-0.11, 0, 5.22]], "born_charges_e": [{"site": "Pt", "mean": 0.47, "tensor": [[0.47, 0, 0.05], [0, 0.43, 0], [-0.05, 0, 0.52]]}, {"site": "P", "mean": 1.88, "tensor": [[2.64, -1.6, -0.05], [1.54, 2.6, -0.06], [-0.08, 0.05, 0.42]]}, {"site": "S1", "mean": -0.72, "tensor": [[-0.33, 0.66, -0.68], [-0.28, -1.57, 0.34], [-0.15, 0.22, -0.27]]}, {"site": "S2", "mean": -0.72, "tensor": [[-1.1, -0.15, 0.11], [-1.05, -0.78, -0.75], [-0.04, -0.24, -0.3]]}, {"site": "S3", "mean": -0.67, "tensor": [[-1.44, -0.91, 0.59], [0.05, -0.46, -0.4], [0.3, -0.01, -0.12]]}], "infrared_active_frequencies_cm-1": [107, 111, 144, 156, 160, 176, 177, 192, 193, 222, 223, 297, 297, 311, 312, 313, 320, 382, 439, 558, 560, 583, 584, 590], "permittivity_that_each_adds": [0.05, 0.06, 0.01, 0.0, 0.0, 0.0, 0.0, 0.04, 0.05, 0.0, 0.01, 0.17, 0.19, 0.02, 0.03, 0.0, 0.03, 0.0, 0.0, 0.08, 0.08, 0.0, 0.11, 0.1], "other_optical_frequencies_cm-1": [], "highest_polar_longitudinal_frequency_cm-1": 601}, "ground_state": {"method": "r²SCAN+rVV10", "program": "dft", "energy_above_hull_meV_per_atom": 8, "magnetic_order": "none"}, "notes_on_the_results": {"notes": ["Light that passes straight through the layers has indices of 3.158 and 3.173, which differ by 0.015. The least direct gap is only 1.45 eV in r²SCAN+rVV10, whose gaps are usually too narrow, so the electronic permittivity and the figures that grow with it may be too large. In our tests r²SCAN's ε∞ was 7% above measurement in GaAs, but 29% in Cu₂O, whose band edge has d states.", "For a field straight across the layers the static permittivity is 5.35. Of the 1.02 that the ions add to the mean permittivity, 0.19 comes from the vibration at 297 cm⁻¹ (kinetic energy 90% S), 0.17 from that at 297 cm⁻¹ (90% S) and 0.11 from that at 584 cm⁻¹ (58% P and 42% S). The polar vibrations' mean frequency, weighted by what each adds and taken over inverse squares, is 263 cm⁻¹. That leaves out those under 111 cm⁻¹, which together add only 0.05.", "The lowest optical vibration's kinetic energy is 94% S, and the highest one's 58% P and 42% S."]}, "run_times": {"this_property": ["r²SCAN+rVV10 finite-difference Γ-point phonons with their ground state (9 atoms, 108 k-points): 83 s on 16 vCPUs (AMD EPYC).", "r²SCAN DFPT permittivity and Born charges with their ground state (9 atoms, 108 k-points, further k-points of its own for the field's response): 27 s on 16 vCPUs (AMD EPYC).", "Together these used 29 vCPU-minutes."]}}